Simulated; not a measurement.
{"formula": "LiSn2IBr4", "space_group": "C2/m", "property": "electric field gradients and quadrupole couplings", "method": {"name": "r²SCAN+rVV10", "program": "dft", "known_error": "In our tests on 74 crystals, 83 quadrupole couplings of various elements lay typically 10% from the measured ones, and within 25% four times in five, though small ones can be far off."}, "notes": ["The gradients are for atoms at rest. Vzz is the tensor's principal value of largest size. A coupling is the size of eQVzz/h, for the isotope's tabulated quadrupole moment Q (Stone, IAEA, INDC(NDS)-0833, 2021). A site's number counts its element's sites in the structure's order.", "Spin–orbit coupling is left out, which can move the gradients at and beside Sn and I. In our tests it moved some heavy elements' by next to nothing, and Bi's in Bi₂Se₃ by over half.", "The remaining notes are on the crystal's structure and ground state.", "The gap of a halide in r²SCAN+rVV10 is typically 25 to 35% too narrow, by our tests.", "With spin–orbit coupling a gap in r²SCAN+rVV10 is usually too narrow, so it needn't be nearer the real one than the gap without."], "caution": "Some of these results are doubtful; see the notes after them.", "structure": {"cell": {"a": 13.047, "b": 4.101, "c": 9.707, "beta": 115.92}, "sites": [["Li", "2a", 0, 0, 0], ["Sn", "4i", 0.192, 0, 0.744], ["I", "2d", 0, 0.5, 0.5], ["Br", "4i", 0.1646, 0, 0.2925], ["Br", "4i", 0.3826, 0, 0.0586]], "relaxed_in": "r²SCAN+rVV10", "starting_structure": "a calculated one from the Alexandria database"}, "values": {"sites": {"Li": {"Vzz_1e21_V_per_m2": -0.035, "asymmetry": 0.8, "isotope": "7Li", "quadrupole_coupling_size_MHz": 0.034, "highest_NQR_line_MHz": 0.019}, "Sn": {"Vzz_1e21_V_per_m2": 6.37, "asymmetry": 0.44}, "I": {"Vzz_1e21_V_per_m2": -30.6, "asymmetry": 0.53, "isotope": "127I", "quadrupole_coupling_size_MHz": 509, "highest_NQR_line_MHz": 146}, "Br1": {"Vzz_1e21_V_per_m2": -14.2, "asymmetry": 0.15, "Vzz_axis": "at 12° to its shortest bond (to Li)", "isotope": "79Br", "quadrupole_coupling_size_MHz": 106, "highest_NQR_line_MHz": 53.1}, "Br2": {"Vzz_1e21_V_per_m2": 5.26, "asymmetry": 0.33, "Vzz_axis": "at 75° to its shortest bond (to Li)", "isotope": "79Br", "quadrupole_coupling_size_MHz": 39.3, "highest_NQR_line_MHz": 20.0}}}, "ground_state": {"method": "r²SCAN+rVV10", "program": "dft", "energy_above_hull_meV_per_atom": 28, "magnetic_order": "none"}, "notes_on_the_results": {"notes": ["By Löwdin's projections, Br1's p orbital along the axis of Vzz holds 1.92 electrons, and the two across it 1.74 each on average; Br2's p orbital along the axis of Vzz holds 1.76 electrons, and the two across it 1.85 each on average. These counts move charge from anions to cations, so they compare only between sites with like neighbours, and to about 0.03 electron. In our tests an imbalance of under 0.2 electron followed the gradient poorly.", "Where the asymmetry is near 1, Vzz's sign and axis say little."]}, "run_times": {"this_property": ["r²SCAN+rVV10 single point with electric field gradients (8 atoms, 189 k-points): 28 s on 4 vCPUs (Intel Xeon).", "r²SCAN+rVV10 single point (8 atoms, 189 k-points): 39 s on 4 vCPUs (Intel Xeon).", "Together these used 4.5 vCPU-minutes."]}}